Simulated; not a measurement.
{"formula": "Ba2GaNbO6", "space_group": "Fm-3m", "property": "point defect", "of": {"defect": "Ba vacancy"}, "method": {"name": "HSE06 supercell at one k-point, with the atoms held where r²SCAN left them after a search in PBEsol, and corrected for its size", "program": "VASP 6.6.1, with our DFT code for the band gap and the permittivities, and pydefect 0.10.1 for the correction", "known_error": "This sort of defect wasn't checked systematically, but donors' levels deeper than 0.1 eV were 0.3 eV from measured ones on average, and anion vacancies' 0.5 eV; it binds localised holes less deeply than our study in r²SCAN, by up to 2 eV in the widest gaps."}, "notes": ["At a charge of 0 or above, the vacancy's holes can bond the anions around it in many ways. So further starting structures brought those anions together, or moved one towards the empty site. The most promising new structures, if any, were also relaxed in r²SCAN, and count where it finds them clearly lower. A still lower one isn't ruled out.", "Only the nearest neighbours are listed, so longer bonds may be left out.", "In such a compound of Nb, HSE06's gap may be too wide as well as too narrow, and the levels' depths err with it.", "The remaining notes are on the crystal's structure and ground state.", "In a wide-gap oxide of Ti, V, Nb, Ta, Mo or W, the gap in r²SCAN is typically 0 to 15% below the measured edge of absorption, by our tests."], "caution": "Some of these results are doubtful; see the notes after them.", "structure": {"cell": {"a": 8.064}, "sites": [["Ba", "8c", 0.25, 0.25, 0.25], ["Ga", "4a", 0, 0, 0], ["Nb", "4b", 0.5, 0.5, 0.5], ["O", "24e", 0.2516, 0, 0]], "relaxed_in": "r²SCAN", "starting_structure": "a calculated one from the Alexandria database"}, "values": {"host_band_gap_eV": 4.81, "stable_charges": null, "transition_levels": [{"charges": "+2/0", "above_valence_band_eV": null, "below_conduction_band_eV": null}, {"charges": "0/-2", "above_valence_band_eV": 0.76, "below_conduction_band_eV": 4.05}]}, "ground_state": {"method": "r²SCAN", "program": "our DFT code", "energy_above_hull_meV_per_atom": 0, "magnetic_order": "none"}, "notes_on_the_results": {"notes": ["Charges from +2 to −2 were calculated, in a supercell of 60 atoms whose images lie 9.9 Å apart. There, at one mean-value k-point, away from Γ, VASP relaxed 27 defect structures with PBEsol, and then, with r²SCAN, the best at each charge that the defect held. A relaxation stops, often at its first step in the second functional, once it is predicted to gain under 4 meV more in the first or 8 meV in the second, and that gain is counted. One that runs out of steps may have up to 50 meV left. The size correction (after Kumagai and Oba) uses a static permittivity of 33.", "VASP then ran HSE06 on four of the defect's structures and on the perfect cell, with the atoms held. Those are the states that were stable in r²SCAN or might become so, and the hybrid hasn't tested any other charge. The valence-band top is the perfect cell's highest level, moved by r²SCAN's step from its k-point to the true top, and the gap of 4.8 eV is HSE06's by our DFT code.", "As the Fermi level rises through the gap, the defect's charge seems to go from +2 to 0, then −2. (+2/0) isn't settled: at a charge of +1, its electron might trap itself in so polar a crystal, and no distortion that would trap it was calculated. Whatever that state's energy, the charges +2 and 0 cross 0.72 eV above the valence-band top and 4.09 eV below the conduction-band bottom. The charge of 0 may not be stable at all, since the state at a charge of +1 may lie lower. (0/−2) lies 0.76 eV above the valence-band top and 4.05 eV below the conduction-band bottom. It takes more than one electron at once (negative U), and there the charge −1 lies 0.13 eV higher.", "Counting from the valence-band top, the study from r²SCAN's energies, in the same gap, has (+2/−1) unsettled at 0.57 eV; (−1/−2) at 0.79 eV. That study's energy at a charge of −1 isn't plain r²SCAN's, whose self-interaction tends to spread a carrier. The trapped hole's energy is taken from its orbital, as calculated in the same structure without that carrier.", "At a charge of −2, its 12 nearest O (at first 2.85 Å away) move about 0.05 Å outwards. At a charge of 0, one O atom nearby moves 1.6 Å, and then has 1 O at 1.50 Å. At a charge of +2, one O atom nearby moves 1.6 Å, and then has 1 O at 1.50 Å, while one other O atom moves 1.4 Å, and 4 atoms have between them formed 2 O–O bonds of 1.51 Å.", "At a charge of +2, HSE06 leaves a force of 1.1 eV/Å, net of any in the perfect cell, on an atom, so that state might gain up to some tenths of an eV by relaxing. With self-interaction taken out, the study in r²SCAN traps a hole 0.79 eV from the valence-band top, at a charge of −1. Methods can differ by half an eV or more on such a carrier, even on one structure."]}, "run_times": {"this_property": ["Our DFT code, r²SCAN single point (10 atoms, 4×4×4 k-mesh): 5 s on 4 vCPUs (Intel Xeon).", "Our DFT code, HSE06 single point with band energies (10 atoms, 4×4×4 k-mesh, bands at 1 k-point): 11 s on 16 vCPUs (AMD EPYC).", "Our DFT code, r²SCAN single point with band energies (10 atoms, 5×5×5 k-mesh, bands at 4 k-points): 5 s on 4 vCPUs (Intel Xeon).", "Our DFT code, r²SCAN DFPT Γ-point phonons, permittivity and Born charges with their ground state (10 atoms, 4×4×4 k-mesh, further k-points of its own for the field's response): 54 s on 4 vCPUs (Intel Xeon).", "pydefect, finite-size charge corrections, 31 runs: 2 to 3 s each on 4 vCPUs, summing to 73 s.", "Its runs, timed or not, include those on the perfect crystal, and the semilocal search for the defect's structures."]}}